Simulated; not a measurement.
{"formula": "Ca2Ni3PtGe4", "space_group": "P-4m2", "property": "electric field gradients and quadrupole couplings", "method": {"name": "r²SCAN", "program": "our DFT code", "known_error": "In our tests on 74 crystals, none a known magnet or with a U, 83 quadrupole couplings lay typically 10% from the measured ones, but small ones can be far off, and in four salts with nearly degenerate d orbitals Fe's Mössbauer splittings were mostly 1.6 to 3 times too large."}, "notes": ["The gradients are for atoms at rest. Vzz is the tensor's principal value of largest size. A coupling is the size of eQVzz/h, for the isotope's tabulated quadrupole moment Q (Stone, IAEA, INDC(NDS)-0833, 2021). A site's number counts its element's sites in the structure's order. The gradients are calculated with harder PAW data than usual, which can change the gradients at elements other than Pt by about a tenth.", "Spin–orbit coupling is left out, which can move the gradients at and beside Pt. In our tests it moved some heavy elements' by next to nothing, and Bi's in Bi₂Se₃ by over half.", "The gradient at Pt is what is left of large parts that cancel. In our repeats of gradients over 0.3 × 10²¹ V/m² that passed our other checks, our DFT code's and VASP's sizes differed by over a quarter at 3 of 36 sites of Pd and 12 of 55 of Pt.", "The gradients are those of the magnetic state, whose order, uneven filling of the orbitals or slight distortion can give a site a gradient or an asymmetry that the structure's symmetry forbids. Where it makes a site's atoms differ, the largest is given. An NQR line leaves out the hyperfine field of that order, which would split it."], "caution": "Some of these results are doubtful; see the notes after them.", "values": {"sites": {"Ca": {"Vzz_1e21_V_per_m2": 0.67, "asymmetry": 0.18, "isotope": "43Ca", "quadrupole_coupling_size_MHz": 0.665, "highest_NQR_line_MHz": 0.142}, "Ni1": {"Vzz_1e21_V_per_m2": -2.87, "asymmetry": 0.0, "isotope": "61Ni", "quadrupole_coupling_size_MHz": 11.2, "highest_NQR_line_MHz": 5.62}, "Ni2": {"Vzz_1e21_V_per_m2": -2.2, "asymmetry": 0.12, "isotope": "61Ni", "quadrupole_coupling_size_MHz": 8.63, "highest_NQR_line_MHz": 4.32}, "Ge1": {"Vzz_1e21_V_per_m2": -9.14, "asymmetry": 0.0, "isotope": "73Ge", "quadrupole_coupling_size_MHz": 43.3, "highest_NQR_line_MHz": 7.22}, "Ge2": {"Vzz_1e21_V_per_m2": -9.06, "asymmetry": 0.0, "isotope": "73Ge", "quadrupole_coupling_size_MHz": 42.9, "highest_NQR_line_MHz": 7.16}, "Ge3": {"Vzz_1e21_V_per_m2": -3.49, "asymmetry": 0.34, "isotope": "73Ge", "quadrupole_coupling_size_MHz": 16.5, "highest_NQR_line_MHz": 2.73}}}, "structure": {"cell": {"a": 4.082, "c": 9.972}, "sites": [["Ca", "2g", 0, 0.5, 0.2567], ["Ni", "1a", 0, 0, 0], ["Ni", "2g", 0, 0.5, 0.6238], ["Pt", "1b", 0.5, 0.5, 0], ["Ge", "1c", 0.5, 0.5, 0.5], ["Ge", "1d", 0, 0, 0.5], ["Ge", "2g", 0, 0.5, 0.8592]], "relaxed_in": "r²SCAN", "starting_structure": "a calculated one from the Alexandria database"}, "ground_state": {"method": "r²SCAN", "program": "our DFT code", "energy_above_hull_meV_per_atom": 18, "magnetic_order": "ferromagnetic"}, "notes_on_the_results": {"notes": ["At Pt, a coarser mesh of k-points changes the gradient by 5%.", "By Löwdin's projections, Pt's d orbitals hold 8.97 electrons, and dxy + dx²−y² − (dxz + dyz)/2 − dz² is −0.06, with z along the axis of Vzz. These counts move charge from anions to cations, so they compare only between sites with like neighbours, and to about 0.03 electron. A positive imbalance makes Vzz more positive, but uneven p orbitals, which aren't counted, often outweigh it.", "The gradient at Ni1 and Ni2 is less sure than the known error says. In our repeats of gradients over 0.3 × 10²¹ V/m² that passed our other checks, our DFT code's and VASP's sizes differed by over a quarter at 17 of 48 sites of Ni and 12 of 44 of Ir, against 4% of all others.", "At Ca, Ni1, Ni2, Ge1, Ge2 and Ge3, a coarser mesh of k-points may change the gradient by up to a quarter, or by 0.04 × 10²¹ V/m² where it is small.", "The remaining notes are on the crystal's structure and ground state.", "DFT often gives a metal weak moments that the real one lacks, so this one's may not be real."]}, "run_times": {"this_property": ["Our DFT code, r²SCAN single point with electric field gradients, 2 runs (10 atoms, spin-polarised, 800 eV cutoff): 3.5 min (1,152 k-points) and 4.9 min (2,352 k-points) on 16 vCPUs (AMD EPYC).", "Our DFT code, r²SCAN single point (10 atoms, 576 k-points, spin-polarised): 54 s on 16 vCPUs (AMD EPYC).", "Together these used 2.5 vCPU-hours."]}}